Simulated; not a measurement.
{"title": "Selective deposition: binding and first reactions of GeH₄ [germane] on dried amorphous SiO₂, with strained, exposed Si and 1.4 free OH per nm²", "notation": "A star marks what is bound to the surface.", "series": [{"series": "Selective deposition: GeH₄ [germane] on each surface", "what_changes": "the surface"}, {"series": "Selective deposition: each precursor on dried amorphous SiO₂, with strained, exposed Si and 1.4 free OH per nm²", "what_changes": "the precursor"}], "method": {"slab": "The slab was cut from a glass that the learned potential PET-MAD-S 1.6 quenched from the melt, and that r²SCAN+rVV10 relaxed to zero stress. Its lower part is held, and the cut bonds there are capped with H or OH. That potential chose which silanols to condense, and annealed the top, and r²SCAN+rVV10 then chose among several forms. For this record DFT relaxed all but the 34 held atoms of the slab's 95 (Si₂₉H₈O₅₈), in a periodic cell of 12.05 by 12.04 Å at 91° (1.45 nm²) that is 27.5 Å high.", "dft": "Plane-wave PAW DFT, with a cutoff of 540 eV (around which the plane waves fade out), the Γ point alone, Gaussian smearing of 0.01 eV and a dipole correction. Each gas is one molecule in a box, at the same cutoff. Structures were converged on r²SCAN+rVV10's own forces, to 0.03 eV/Å unless a doubt says otherwise, by our optimiser, in which a learned potential only chooses the next point. Each energy is then a single point with a search for lower electronic states, magnetic ones included. The values in HSE06-D3(BJ), optB88-vdW, rev-vdW-DF2 and ωB97M-V are such single points on r²SCAN+rVV10's structures, and not those methods' own minima or saddles.", "search_for_poses": "Poses of the whole molecule were proposed by the learned potential PET-MAD-S 1.6.0 and another learned potential, from 208 starts and by brief heating. DFT relaxed 6 of the lowest. The bound state is the lowest that stayed whole, of those and of the reactions' own starts, and a lower one may exist.", "search_for_reactions": "The sorts of reaction were chosen by rule, from the molecule's groups and the face's sites. Each was searched with the potential PET-MAD (PET-MAD-S 1.6, learned from r²SCAN without spin), with D3(BJ) added, from many docked starts at a few sites of each kind and from the lowest poses, by climbing from half-made bonds and by driving them. A second search with a learned potential proposed further paths. DFT followed the likeliest paths of the likeliest sorts, going by their tops and by how firmly their products are held. A product is its own path's, and a lower one may lie at another site. A saddle has a negative curvature in DFT, and was followed down on both sides. No barrier was searched for between the gas, the bound state and a path's own start. A lower path, or another reaction altogether, may exist.", "warnings": "The optimiser's points go through the program's interface for dynamics, which can warn of a trajectory's energy whenever the search jumps to an unrelated structure. A real change of electronic state at a given structure shows against its single point, and is then listed as a doubt.", "states": "All of these are r²SCAN+rVV10's, unless a key names another method. An atom's number is its place in the cell, and a bonded neighbour is any atom within about 1.3 times the sum of the covalent radii, which at a saddle can be a mere contact. Energies count from the surface before the step, with any arriving gas far away. An imaginary wavenumber is from DFT's curvature along a direction that the optimiser's model gave, so its size is a lower limit. A slab's gap and edges are those of the whole thin slab at its k-points, surface states and underside included, so they aren't the material's own. Where a molecule has no bound empty level, its LUMO is a state of its box. The dipole is the whole cell's, and is positive where its positive end is on top. Lists of vibrations hold the other atoms still, and so can give a smaller imaginary one. Positions are those of the molecule and the atoms that hold it, with the vacuum along +z."}, "known_errors": ["This method's transition states missed our check against measurements: r²SCAN+rVV10 put 18 of 19, mostly of small molecules on silicon and metals, lower against the gas than experiments do, and was off by 0.38 eV on average (76% of their mean size, or 3.7 decades in a rate at 250 °C), and rev-vdW-DF2 by 0.30 eV (59%). A second check judged r²SCAN+rVV10's mean errors by pass marks that we fixed beforehand. Its measurements are mostly of small molecules, and its desorptions mostly of weakly bound ones, near 200 K. The 55 free-energy barriers to desorption from metals were 22% off, mostly too high, which passes, but is no better than guessing one value for all (rev-vdW-DF2 was 30% off, mostly too low, and misses). Without Au and Ag r²SCAN+rVV10's error is 32%, which would miss. The 31 on bare oxides and graphite were 18% off, which passes (rev-vdW-DF2 was 29% off, and misses). The 20 prefactors of desorption were 1.5 decades off, mostly too high, which only just passes, but is no better than guessing one value for all. The 16 free-energy barriers to a first reaction on metals were 26% off, mostly too low, which misses (rev-vdW-DF2 was 26% off, mostly too low, and misses). The 14 free-energy barriers to a layer's decomposition on metals were 51% off, mostly too high, which misses, and is no better than guessing one value for all (rev-vdW-DF2 was 50% off, and misses). The worst was four times too high, in a perfect layer that left its fragments no free site, and 3 more layers gave no value. The 10 chances that a precursor reacts at a collision were 4.2 decades off, too high in 8, which misses, and is no better than guessing one value for all (rev-vdW-DF2 was 4.0 decades off, too high in 8, and misses). About half of those references are our estimates from the dose that saturates a face, whereas the calculation is for its best site. The 12 chances that H₂ or CH₄ reacts at a collision with a metal were 1.6 decades off, too high in 12, which passes (rev-vdW-DF2 was 1.0 decades off, too high in 10, and passes). The 43 full layers' densities were 27% off, which misses. On metals the outcome was right for 42 of 43 molecules that react on heating, and 18 of 27 that leave whole, which misses. Another 5 of its slowest cases hadn't ended. No rate was checked for a precursor of Mo, Ru or Hf, on a native oxide, or for any precursor on a layer.", "In r²SCAN+rVV10, 39 bound states moved by 0.02 eV on average (1% of the binding), and by 0.2 eV at most. The tops of 34 fastest reactions moved by 0.11 eV (11% of the barrier): four were lower by 0.1 to 0.5 eV, and three were higher, the worst by 0.8 and 1.2 eV. Once a slower reaction's top fell by 0.5 eV, which made it the fastest. Both searches share their potentials and their rules for sites, so they can miss the same path.", "Outside the rates, energies are electronic ones, extrapolated to no smearing, with no zero-point, thermal or entropy terms and no spin–orbit coupling. They hold for this slab and coverage, and the slab's size wasn't varied for this case.", "The face is one ideal slab, without steps, defects or impurities other than any that its description names, and it carries one such molecule in each cell.", "These are calculated steps on ideal slabs, and no forecast of whether or where a film grows, even where the methods agree. A rule that we built on such steps called 22 of 50 published cases of selective deposition rightly (44%), where always saying “no selectivity” gets 25.", "The dried SiO₂ slab isn't in its lowest form. The values here count from the slab as it was prepared, unless they say otherwise."], "doubts": ["This is one patch of 1.5 nm² of one glass, whose sites differ from each other and from other patches'. It has strained small rings, and hollows about 5 Å deep. Its two silanols are a vicinal pair, with no hydrogen bond. One top Si is strongly flattened, and may be unusually reactive."], "binding": {"value": {"quantity": "adsorption energy, which is negative where it binds. With its sign turned it's the barrier to desorption, if none lies in the way of adsorption", "eV": {"r²SCAN+rVV10": -0.31, "HSE06-D3(BJ)": -0.41, "optB88-vdW": -0.42, "rev-vdW-DF2": -0.28, "ωB97M-V": -0.35}, "agreement": "The slab's 5 methods with dispersion agree on the sign, and span 0.14 eV, or 45% of r²SCAN+rVV10's value."}, "relaxed_poses_above_the_lowest_in_r²SCAN+rVV10_eV": "0.00, 0.01, 0.03, 0.04, 0.08, 0.08. These are the relaxations' own energies, before any search for a lower magnetic state.", "held_by": "no bond or hydrogen bond, going by distances", "shortest_distances_Å": {"its Ge to the face's Si": 3.88}, "states": {"the surface alone": {"bonded_neighbours_Å": {"O56": "Si41 1.64, Si62 1.65", "Si74": "O63 1.63, O93 1.64, O78 1.64, O77 1.68"}, "bader_charges_e": {"O56": -1.67, "Si74": 3.33}, "gap_eV": {"r²SCAN+rVV10": 5.8, "HSE06-D3(BJ)": 6.91}, "band_edges_from_the_vacuum_eV": {"r²SCAN+rVV10": {"highest_filled": -8.0, "lowest_empty": -2.2}, "HSE06-D3(BJ)": {"highest_filled": -8.93, "lowest_empty": -2.02}}, "dipole_e_Å": -0.41}, "the free molecule": {"bonded_neighbours_Å": {"Ge96": "H98 1.52, H100 1.52, H99 1.52, H97 1.52"}, "bader_charges_e": {"Ge96": 1.32}, "homo_lumo_gap_eV": {"r²SCAN+rVV10": 8.5, "HSE06-D3(BJ)": 8.66}}, "the bound molecule": {"bonded_neighbours_Å": {"O56": "Si41 1.65, Si62 1.65", "Si74": "O63 1.62, O93 1.64, O78 1.65, O77 1.69", "Ge96": "H100 1.52, H97 1.52, H99 1.52, H98 1.52"}, "bader_charges_e": {"O56": -1.68, "Si74": 3.33, "Ge96": 1.33, "sum over the atoms from the gas": 0.02}, "gap_eV": {"r²SCAN+rVV10": 5.8, "HSE06-D3(BJ)": 6.91}, "dipole_e_Å": -0.41}}, "vibrations": {"method": "r²SCAN+rVV10, harmonic, with imaginary wavenumbers written as negative", "moving_atoms": "H4Ge", "zero_point_energy_less_the_reactants_eV": 0.03, "wavenumbers_per_cm": [2185, 2160, 2158, 2149, 939, 935, 824, 818, 812, 198, 169, 113, 52, 29, 26]}, "positions_Å": "Si41 1.37 3.33 11.77; O56 1.78 4.63 12.68; Si62 1.20 6.17 12.76; O63 7.23 2.97 13.20; Si74 7.54 2.65 14.76; O77 6.26 1.58 14.99; O78 8.82 1.74 15.25; O93 7.88 4.17 15.28; Ge96 4.03 4.24 15.20; H97 3.07 3.06 15.11; H98 4.81 4.35 13.90; H99 4.99 4.01 16.35; H100 3.25 5.52 15.44"}, "reactions": [{"sort": "scission of its Ge–H bond", "equation": "GeH₄ → GeH₃* + H*, opening one of the face's Si–O bonds", "reacting_bonds": {"where_the_path's_search_began": "with the molecule's Ge brought to an O atom bonded to two Si, and its H to a Si atom bonded to four O, across the bond between those", "bonds_to_form": ["Ge96–O66", "H97–Si71"], "bonds_to_break": ["Ge96–H97", "O66–Si71"]}, "outcome": "One saddle was found on the path.", "values": [{"quantity": "barrier, from the bound molecule to the highest saddle", "eV": {"r²SCAN+rVV10": 0.57, "HSE06-D3(BJ)": 0.61, "optB88-vdW": 0.58, "rev-vdW-DF2": 0.55, "ωB97M-V": 0.67}, "agreement": "The slab's 5 methods with dispersion span 0.12 eV, or 21% of r²SCAN+rVV10's value."}, {"quantity": "energy of the highest saddle, from the reactants apart", "eV": {"r²SCAN+rVV10": 0.27, "HSE06-D3(BJ)": 0.2, "optB88-vdW": 0.16, "rev-vdW-DF2": 0.27, "ωB97M-V": 0.32}, "agreement": "The slab's 5 methods with dispersion agree on the sign, and span 0.16 eV, or 59% of r²SCAN+rVV10's value."}, {"quantity": "reaction energy with all the products on the surface, from the reactants apart", "eV": {"r²SCAN+rVV10": -1.1, "HSE06-D3(BJ)": -1.16, "optB88-vdW": -1.14, "rev-vdW-DF2": -0.96, "ωB97M-V": -1.16}, "agreement": "The slab's 5 methods with dispersion agree on the sign, and span 0.20 eV, or 18% of r²SCAN+rVV10's value."}], "states": [{"state": "the path's start", "is": "a minimum", "energy_eV": -0.22, "lengths_Å": {"Ge96–O66": 3.17, "H97–Si71": 2.9, "Ge96–H97": 1.53, "O66–Si71": 1.66}, "bonded_neighbours_Å": {"O66": "Si57 1.66, Si71 1.66", "Si71": "O65 1.65, O66 1.66, O78 1.67, O90 1.68", "Ge96": "H99 1.52, H98 1.52, H100 1.52, H97 1.53", "H97": "Ge96 1.53"}, "bader_charges_e": {"O66": -1.67, "Si71": 3.31, "Ge96": 1.34, "H97": -0.35, "sum over the atoms from the gas": 0.02}, "gap_eV": {"r²SCAN+rVV10": 5.78, "HSE06-D3(BJ)": 6.88}, "dipole_e_Å": -0.34}, {"state": "the saddle", "is": "a saddle", "energy_eV": 0.27, "lengths_Å": {"Ge96–O66": 2.18, "H97–Si71": 1.57, "Ge96–H97": 1.83, "O66–Si71": 1.88}, "angles_deg": {"H97–Ge96–O66": 67, "Si71–O66–Ge96": 90, "Ge96–H97–Si71": 115, "O66–Si71–H97": 80}, "imaginary_wavenumber_per_cm": 203, "bonded_neighbours_Å": {"O66": "Si57 1.66, Si71 1.88, Ge96 2.18", "Si71": "H97 1.57, O65 1.67, O78 1.70, O90 1.71, O66 1.88", "Ge96": "H99 1.51, H98 1.51, H100 1.54, H97 1.83, O66 2.18", "H97": "Si71 1.57, Ge96 1.83"}, "bader_charges_e": {"O66": -1.6, "Si71": 3.27, "Ge96": 1.56, "H97": -0.64, "sum over the atoms from the gas": 0.04}, "gap_eV": {"r²SCAN+rVV10": 4.92, "HSE06-D3(BJ)": 6.06}, "dipole_e_Å": -0.07}, {"state": "the path's end", "is": "a minimum", "energy_eV": -1.1, "lengths_Å": {"Ge96–O66": 1.82, "H97–Si71": 1.46, "Ge96–H97": 3.17, "O66–Si71": 2.97}, "bonded_neighbours_Å": {"O66": "Si57 1.61, Ge96 1.82", "Si71": "H97 1.46, O78 1.63, O65 1.64, O90 1.67", "Ge96": "H100 1.50, H99 1.51, H98 1.51, O66 1.82", "H97": "Si71 1.46"}, "bader_charges_e": {"O66": -1.52, "Si71": 3.22, "Ge96": 1.65, "H97": -0.69, "sum over the atoms from the gas": 0.02}, "gap_eV": {"r²SCAN+rVV10": 5.8, "HSE06-D3(BJ)": 6.69}, "dipole_e_Å": -0.19}], "vibrations_at_its_top": {"method": "r²SCAN+rVV10, harmonic, with imaginary wavenumbers written as negative", "moving_atoms": "H4GeO2Si", "zero_point_energy_less_the_reactants_eV": 0.07, "wavenumbers_per_cm": [2217, 2180, 2090, 1841, 1317, 955, 929, 908, 839, 795, 711, 658, 623, 557, 524, 466, 398, 339, 324, 257, 162, 126, 35, -176]}, "positions_Å": {"the saddle": "Si57 11.39 10.65 12.89; O65 10.18 13.45 13.41; O66 10.25 11.09 14.01; Si71 9.18 12.58 14.43; O78 8.51 14.03 14.99; O90 7.70 11.72 14.47; Ge96 10.24 10.52 16.11; H97 9.77 12.26 15.85; H98 11.75 10.62 16.17; H99 9.59 9.25 15.62; H100 9.65 10.86 17.49", "the path's end": "Si57 11.62 10.40 12.83; O65 10.00 13.36 13.46; O66 10.67 10.60 14.12; Si71 8.98 12.97 14.68; O78 8.36 14.43 15.06; O90 7.61 12.03 14.53; Ge96 9.62 9.38 14.97; H97 9.75 12.44 15.79; H98 10.16 9.26 16.37; H99 9.81 8.16 14.10; H100 8.21 9.89 14.91"}}, {"sort": "loss of a proton from its Ge–H to the face's O", "equation": "GeH₄ → GeH₃* + H*, with the H going to the face's O, opening one of the face's Si–O bonds", "reacting_bonds": {"where_the_path's_search_began": "with the molecule's H brought to an O atom bonded to two Si, and its Ge to a Si atom bonded to four O, across the bond between those", "bonds_to_form": ["H97–O66", "Ge96–Si71"], "bonds_to_break": ["Ge96–H97", "O66–Si71"]}, "outcome": "One saddle was found on the path.", "values": [{"quantity": "barrier, from the bound molecule to the highest saddle", "eV": {"r²SCAN+rVV10": 1.28, "HSE06-D3(BJ)": 1.33, "optB88-vdW": 1.33, "rev-vdW-DF2": 1.21, "ωB97M-V": 1.56}, "agreement": "The slab's 5 methods with dispersion span 0.35 eV, or 27% of r²SCAN+rVV10's value."}, {"quantity": "energy of the highest saddle, from the reactants apart", "eV": {"r²SCAN+rVV10": 0.97, "HSE06-D3(BJ)": 0.92, "optB88-vdW": 0.91, "rev-vdW-DF2": 0.93, "ωB97M-V": 1.21}, "agreement": "The slab's 5 methods with dispersion agree on the sign, and span 0.30 eV, or 31% of r²SCAN+rVV10's value."}, {"quantity": "reaction energy with all the products on the surface, from the reactants apart", "eV": {"r²SCAN+rVV10": -1.1, "HSE06-D3(BJ)": -1.27, "optB88-vdW": -1.14, "rev-vdW-DF2": -1.05, "ωB97M-V": -1.08}, "agreement": "The slab's 5 methods with dispersion agree on the sign, and span 0.22 eV, or 20% of r²SCAN+rVV10's value."}], "states": [{"state": "the saddle", "is": "a saddle", "energy_eV": 0.97, "lengths_Å": {"H97–O66": 1.32, "Ge96–Si71": 2.64, "Ge96–H97": 1.81, "O66–Si71": 1.94}, "angles_deg": {"Ge96–H97–O66": 171, "Si71–O66–H97": 62, "H97–Ge96–Si71": 42, "O66–Si71–Ge96": 85}, "imaginary_wavenumber_per_cm": 1084, "bonded_neighbours_Å": {"O66": "Si57 1.66, Si71 1.94", "Si71": "O65 1.66, O78 1.68, O90 1.69, O66 1.94, H97 1.76, Ge96 2.64", "Ge96": "H100 1.52, H98 1.52, H99 1.53, H97 1.81, Si71 2.64", "H97": "Si71 1.76, Ge96 1.81"}, "bader_charges_e": {"O66": -1.52, "Si71": 3.17, "Ge96": 1.02, "H97": -0.09, "sum over the atoms from the gas": 0.04}, "gap_eV": {"r²SCAN+rVV10": 5.54, "HSE06-D3(BJ)": 6.27}, "dipole_e_Å": -0.19}, {"state": "the path's end", "is": "a minimum", "energy_eV": -1.1, "lengths_Å": {"H97–O66": 0.97, "Ge96–Si71": 2.35, "Ge96–H97": 3.13, "O66–Si71": 3.08}, "bonded_neighbours_Å": {"O66": "H97 0.97, Si57 1.63", "Si71": "O78 1.64, O65 1.65, O90 1.68, Ge96 2.35", "Ge96": "H98 1.52, H99 1.52, H100 1.53, Si71 2.35", "H97": "O66 0.97"}, "bader_charges_e": {"O66": -1.46, "Si71": 2.59, "Ge96": 0.92, "H97": 0.62, "sum over the atoms from the gas": 0.57}, "gap_eV": {"r²SCAN+rVV10": 5.65, "HSE06-D3(BJ)": 6.38}, "dipole_e_Å": -0.27}]}, {"sort": "exchange of its H with the face's O–H", "equation": "O–H* + GeH₄ → O–GeH₃* + H₂", "reacting_bonds": {"where_the_path's_search_began": "at an OH bonded to one Si, with that group's own hydrogen", "bonds_to_form": ["H92–H97", "Ge96–O91"], "bonds_to_break": ["O91–H92", "Ge96–H97"]}, "outcome": "One saddle was found on the path.", "values": [{"quantity": "barrier, from the bound molecule to the highest saddle", "eV": {"r²SCAN+rVV10": 1.91, "HSE06-D3(BJ)": 2.02, "optB88-vdW": 1.88, "rev-vdW-DF2": 1.83, "ωB97M-V": 2.06}, "agreement": "The slab's 5 methods with dispersion span 0.23 eV, or 12% of r²SCAN+rVV10's value."}, {"quantity": "energy of the highest saddle, from the reactants apart", "eV": {"r²SCAN+rVV10": 1.6, "HSE06-D3(BJ)": 1.62, "optB88-vdW": 1.46, "rev-vdW-DF2": 1.55, "ωB97M-V": 1.71}, "agreement": "The slab's 5 methods with dispersion agree on the sign, and span 0.25 eV, or 16% of r²SCAN+rVV10's value."}, {"quantity": "reaction energy with all the products on the surface, from the reactants apart", "eV": {"r²SCAN+rVV10": -0.38, "HSE06-D3(BJ)": -0.37, "optB88-vdW": -0.48, "rev-vdW-DF2": -0.35, "ωB97M-V": -0.41}, "agreement": "The slab's 5 methods with dispersion agree on the sign, and span 0.13 eV, or 34% of r²SCAN+rVV10's value."}, {"quantity": "reaction energy with the by-product in the gas, from the reactants apart", "eV": {"r²SCAN+rVV10": -0.34, "HSE06-D3(BJ)": -0.32, "optB88-vdW": -0.43, "rev-vdW-DF2": -0.31, "ωB97M-V": -0.36}, "agreement": "The slab's 5 methods with dispersion agree on the sign, and span 0.12 eV, or 35% of r²SCAN+rVV10's value."}, {"quantity": "desorption energy of the by-product, which includes the surface's relaxation afterwards, with no barrier searched for", "eV": {"r²SCAN+rVV10": 0.04, "HSE06-D3(BJ)": 0.05, "optB88-vdW": 0.05, "rev-vdW-DF2": 0.04, "ωB97M-V": 0.05}, "agreement": "The slab's 5 methods with dispersion agree on the sign, and span 0.01 eV, about a value near zero."}], "states": [{"state": "the saddle", "is": "a saddle", "energy_eV": 1.6, "lengths_Å": {"H92–H97": 0.89, "Ge96–O91": 2.24, "O91–H92": 1.38, "Ge96–H97": 1.89}, "angles_deg": {"O91–H92–H97": 155, "Ge96–H97–H92": 81, "H92–O91–Ge96": 60, "H97–Ge96–O91": 65}, "imaginary_wavenumber_per_cm": 1056, "bonded_neighbours_Å": {"O91": "Si72 1.59, Ge96 2.24", "H92": "H97 0.89, Ge96 1.95", "Ge96": "H99 1.50, H100 1.52, H98 1.53, H97 1.89, H92 1.95, O91 2.24", "H97": "H92 0.89, Ge96 1.89"}, "bader_charges_e": {"O91": -1.5, "H92": 0.34, "Ge96": 1.57, "H97": -0.32}, "gap_eV": {"r²SCAN+rVV10": 4.92, "HSE06-D3(BJ)": 5.83}, "dipole_e_Å": -0.44, "other_bonds_since_the_reactants": "O50–Si71 formed"}, {"state": "the path's end", "is": "a minimum", "energy_eV": -0.38, "lengths_Å": {"H92–H97": 0.74, "Ge96–O91": 1.8, "O91–H92": 2.67, "Ge96–H97": 3.57}, "bonded_neighbours_Å": {"O91": "Si72 1.60, Ge96 1.80", "H92": "H97 0.74", "Ge96": "H99 1.51, H98 1.52, H100 1.52, O91 1.80", "H97": "H92 0.74"}, "bader_charges_e": {"O91": -1.51, "H92": 0.02, "Ge96": 1.66, "H97": -0.01}, "gap_eV": {"r²SCAN+rVV10": 5.58, "HSE06-D3(BJ)": 6.7}, "dipole_e_Å": -0.51, "other_bonds_since_the_reactants": "O50–Si71 formed"}, {"state": "the surface after the step", "is": "a minimum", "lengths_Å": {"Ge96–O91": 1.8}, "bonded_neighbours_Å": {"O91": "Si72 1.60, Ge96 1.80", "Ge96": "H99 1.51, H100 1.52, H98 1.52, O91 1.80"}, "bader_charges_e": {"O91": -1.5, "Ge96": 1.66}, "gap_eV": {"r²SCAN+rVV10": 5.58, "HSE06-D3(BJ)": 6.7}, "band_edges_from_the_vacuum_eV": {"r²SCAN+rVV10": {"highest_filled": -7.67, "lowest_empty": -2.09}, "HSE06-D3(BJ)": {"highest_filled": -8.57, "lowest_empty": -1.88}}, "dipole_e_Å": -0.5, "other_bonds_since_the_reactants": "O50–Si71 formed"}]}], "rates": {"about": "Rates are by transition-state theory, from each named method's energies on r²SCAN+rVV10's structures, with a value for each temperature. The spread is the range of the methods' logarithms. rev-vdW-DF2 and optB88-vdW are close kin, so their agreement shows little. Gases are ideal, with their translation, rigid rotation, symmetry number and spin. Calculated vibrations are r²SCAN+rVV10's harmonic ones, of the whole molecule and of the surface's light atoms that it engages. A small imaginary one counts as real, and any under 50 cm⁻¹ is raised to that. Estimated vibrations come from a rule of ours, which turns a gas's rigid motions into soft vibrations and is fitted to calculated ones, so their prefactors are only typical ones. On 919 calculated states, most of them outside that fit, it misses the free energy's thermal part by 12% on average (about 13-fold in a rate at 280 °C), and by far more with bulky ligands, so it's shifted to match a like calculated state where there is one. Every site is taken to cover 0.2 nm², to match the calculated one, to ignore its neighbours and to trap each molecule that strikes it while it's empty. Desorption follows from that by detailed balance. “At once” marks a constant over kT/h, about 10¹³ s⁻¹, where this theory fails and no spread is given. A reaction's rate is how fast an unreacted site is converted for good, if that were its only reaction. A product can fall back until its by-product leaves, or until a further step uses it up, which is assumed to take a second. Only the time that a site spends unreacted is counted, so a rate can exceed that step's. The rate includes the wait for a molecule, so it can't exceed the collisions, and methods that all reach that limit may still differ on the barrier. Tunnelling, other conformers and a weakly bound molecule's free gliding are left out, so the spread isn't the whole error. These are single steps on an ideal face, and not rates of growth.", "celsius": [150, 250, 350, 450], "gas_pressure_Pa": 10, "log10_collisions_with_a_site_per_second": [4.5, 4.4, 4.4, 4.3], "the_whole_molecule": {"vibrations": "calculated", "entropy_of_adsorption_J_per_mol_K_at_250_C_and_1_bar": -112, "desorption": {"log10_prefactor_per_second_at_250_C": 14.0, "arrhenius_activation_energy_eV_at_250_C": {"r²SCAN+rVV10": 0.19, "rev-vdW-DF2": 0.17, "optB88-vdW": 0.3, "HSE06-D3(BJ)": 0.3, "ωB97M-V": 0.23}, "log10_rate_constant_per_second": {"r²SCAN+rVV10": [11.7, 12.2, 12.5, 12.6], "rev-vdW-DF2": [12.0, 12.4, 12.6, 12.8], "optB88-vdW": [10.4, 11.1, 11.6, 11.9], "HSE06-D3(BJ)": [10.5, 11.2, 11.6, 11.9], "ωB97M-V": [11.2, 11.8, 12.1, 12.4], "spread": [1.6, 1.3, 1.0, 0.9]}}, "log10_share_of_sites_taken_if_it_did_not_react": {"r²SCAN+rVV10": [-7.2, -7.7, -8.1, -8.3], "rev-vdW-DF2": [-7.5, -8.0, -8.3, -8.4], "optB88-vdW": [-5.9, -6.7, -7.2, -7.5], "HSE06-D3(BJ)": [-6.0, -6.8, -7.3, -7.6], "ωB97M-V": [-6.8, -7.4, -7.7, -8.0], "spread": [1.6, 1.3, 1.1, 0.9]}}, "reactions": [{"equation": "GeH₄ → GeH₃* + H*, opening one of the face's Si–O bonds", "note": "By r²SCAN+rVV10 at 250 °C its product mostly falls back, so its rate rests on the assumed further step, and would be higher if that is quicker.", "vibrations": "calculated", "over_its_transition_state_from_the_bound_molecule": {"log10_prefactor_per_second_at_250_C": 11.0, "arrhenius_activation_energy_eV_at_250_C": {"r²SCAN+rVV10": 0.58, "rev-vdW-DF2": 0.56, "optB88-vdW": 0.58, "HSE06-D3(BJ)": 0.61, "ωB97M-V": 0.68}, "log10_rate_constant_per_second": {"r²SCAN+rVV10": [4.0, 5.4, 6.3, 6.9], "rev-vdW-DF2": [4.3, 5.6, 6.4, 7.0], "optB88-vdW": [4.0, 5.3, 6.2, 6.9], "HSE06-D3(BJ)": [3.6, 5.0, 6.0, 6.7], "ωB97M-V": [2.9, 4.5, 5.5, 6.3], "spread": [1.4, 1.1, 0.9, 0.7]}}, "log10_reverse_rate_constant_per_second": {"r²SCAN+rVV10": [-2.4, 0.6, 2.6, 4.1], "rev-vdW-DF2": [-0.7, 2.0, 3.8, 5.1], "optB88-vdW": [-1.6, 1.2, 3.2, 4.6], "HSE06-D3(BJ)": [-2.3, 0.7, 2.7, 4.2], "ωB97M-V": [-3.8, -0.5, 1.7, 3.3], "spread": [3.1, 2.5, 2.1, 1.8]}, "log10_rate_of_first_reaching_its_product_per_site_per_second": {"r²SCAN+rVV10": [-3.2, -2.4, -1.8, -1.4], "rev-vdW-DF2": [-3.2, -2.4, -1.8, -1.4], "optB88-vdW": [-1.9, -1.3, -0.9, -0.6], "HSE06-D3(BJ)": [-2.4, -1.7, -1.3, -0.9], "ωB97M-V": [-3.8, -2.9, -2.2, -1.8], "spread": [1.9, 1.6, 1.3, 1.2]}, "log10_rate_per_site_per_second_if_it_were_the_only_reaction": {"r²SCAN+rVV10": [-3.2, -3.1, -4.5, -5.5], "rev-vdW-DF2": [-3.3, -4.4, -5.6, -6.5], "optB88-vdW": [-1.9, -2.6, -4.1, -5.2], "HSE06-D3(BJ)": [-2.4, -2.5, -4.0, -5.1], "ωB97M-V": [-3.8, -3.0, -4.0, -5.1], "spread": [1.9, 1.9, 1.6, 1.4]}}, {"equation": "GeH₄ → GeH₃* + H*, with the H going to the face's O, opening one of the face's Si–O bonds", "vibrations": "calculated", "over_its_transition_state_from_the_bound_molecule": {"log10_prefactor_per_second_at_250_C": 12.0, "arrhenius_activation_energy_eV_at_250_C": {"r²SCAN+rVV10": 1.22, "rev-vdW-DF2": 1.15, "optB88-vdW": 1.27, "HSE06-D3(BJ)": 1.27, "ωB97M-V": 1.5}, "log10_rate_constant_per_second": {"r²SCAN+rVV10": [-2.5, 0.2, 2.1, 3.5], "rev-vdW-DF2": [-1.7, 0.9, 2.7, 4.0], "optB88-vdW": [-3.1, -0.2, 1.7, 3.2], "HSE06-D3(BJ)": [-3.1, -0.2, 1.7, 3.2], "ωB97M-V": [-5.9, -2.5, -0.1, 1.5], "spread": [4.2, 3.4, 2.8, 2.5]}}, "log10_reverse_rate_constant_per_second": {"r²SCAN+rVV10": [-10.0, -5.6, -2.6, -0.5], "rev-vdW-DF2": [-8.9, -4.7, -1.8, 0.2], "optB88-vdW": [-9.8, -5.4, -2.4, -0.3], "HSE06-D3(BJ)": [-11.3, -6.7, -3.5, -1.2], "ωB97M-V": [-12.7, -7.8, -4.4, -2.0], "spread": [3.8, 3.1, 2.6, 2.2]}, "log10_chance_that_a_colliding_molecule_reacts_before_it_leaves": {"r²SCAN+rVV10": [-14.2, -11.9, -10.3, -9.3], "rev-vdW-DF2": [-13.7, -11.5, -10.0, -9.2], "optB88-vdW": [-13.5, -11.3, -9.8, -8.9], "HSE06-D3(BJ)": [-13.6, -11.4, -9.9, -8.8], "ωB97M-V": [-17.1, -14.2, -12.3, -10.8], "spread": [3.6, 2.9, 2.5, 2.0]}, "log10_rate_per_site_per_second_if_it_were_the_only_reaction": {"r²SCAN+rVV10": [-9.8, -7.5, -5.9, -4.9], "rev-vdW-DF2": [-9.2, -7.1, -5.6, -4.9], "optB88-vdW": [-9.0, -6.9, -5.4, -4.5], "HSE06-D3(BJ)": [-9.1, -7.0, -5.5, -4.4], "ωB97M-V": [-12.6, -9.8, -7.9, -6.5], "spread": [3.6, 2.9, 2.5, 2.1]}}, {"equation": "O–H* + GeH₄ → O–GeH₃* + H₂", "vibrations": "calculated and estimated", "over_its_transition_state_from_the_bound_molecule": {"log10_prefactor_per_second_at_250_C": 11.0, "log10_rate_constant_per_second": {"r²SCAN+rVV10": [-10.6, -6.5, -3.7, -1.7], "rev-vdW-DF2": [-9.7, -5.7, -3.0, -1.1], "optB88-vdW": [-10.2, -6.1, -3.4, -1.4], "HSE06-D3(BJ)": [-11.9, -7.6, -4.6, -2.4], "ωB97M-V": [-12.4, -7.9, -4.9, -2.7], "spread": [2.7, 2.2, 1.9, 1.6]}}, "log10_rate_per_site_per_second_if_it_were_the_only_reaction": {"r²SCAN+rVV10": [-17.8, -14.2, -11.7, -9.9], "rev-vdW-DF2": [-17.2, -13.7, -11.3, -9.6], "optB88-vdW": [-16.1, -12.8, -10.6, -8.9], "HSE06-D3(BJ)": [-18.0, -14.3, -11.8, -10.0], "ωB97M-V": [-19.1, -15.3, -12.6, -10.7], "spread": [3.0, 2.5, 2.0, 1.8]}}]}, "run_times": ["placing of the adsorbate's starts, by geometry alone: 2 s on 4 vCPUs (AMD EPYC).", "relaxations with a learned potential, and not DFT, 2 runs (100 atoms): 1 to 31 s each on one shared H100.", "anneals by molecular dynamics, and relaxations with a learned potential, and not DFT, 4 runs (98 to 100 atoms): 26 to 54 s each on one shared H100.", "search for poses with the learned potential PET-MAD-S 1.6.0 and D3 (100 atoms): 1,303 s on 16 vCPUs (AMD EPYC).", "r²SCAN+rVV10 relaxation, with the learned potential PET-MAD choosing the steps, 13 runs (95 to 100 atoms): 34 to 358 s each on 16 vCPUs (AMD EPYC, Intel Xeon).", "r²SCAN+rVV10 single point, with a search for lower electronic states, 17 runs (95 to 100 atoms): 42 to 153 s each on 16 vCPUs (AMD EPYC, Intel Xeon).", "r²SCAN+rVV10 relaxation of a molecule in the DFT code, with the learned potential PET-MAD choosing the steps, 2 runs (2 to 5 atoms): 23 to 36 s each on 8 vCPUs (AMD EPYC, Intel Xeon).", "r²SCAN+rVV10 single point of a molecule in the DFT code, with a search for lower electronic states, 2 runs (2 to 5 atoms): 21 to 45 s each on 8 vCPUs (AMD EPYC, Intel Xeon).", "search for the step's paths with the learned potential PET-MAD and D3(BJ), 3 runs (100 atoms): 1,792 to 3,004 s each on 16 vCPUs (AMD EPYC, Intel Xeon).", "first guesses at the step's saddles with the learned potential PET-MAD and D3(BJ), 3 runs (100 atoms): 316 to 354 s each on 16 vCPUs (AMD EPYC, Intel Xeon).", "searches for saddles and their ends with a learned potential, and not DFT, 9 runs (100 atoms): 24 to 191 s each on one shared H100.", "turning groups about their bonds, with no energies, 3 runs: 2 to 3 s each on 4 vCPUs (AMD EPYC).", "checks of the proposed structures with the learned potential PET-MAD and D3(BJ), 3 runs (100 atoms): 159 to 194 s each on 8 vCPUs (AMD EPYC).", "r²SCAN+rVV10 search for saddles and their ends in the DFT code, with the learned potential PET-MAD choosing the steps, 3 runs (100 atoms): 635 to 1,100 s each on 32 vCPUs (AMD EPYC, Intel Xeon).", "rev-vdW-DF2 single point of a molecule in the DFT code, with a search for lower electronic states, 2 runs (2 to 5 atoms): 11 to 33 s each on 8 vCPUs (AMD EPYC, Intel Xeon).", "optB88-vdW single point of a molecule in the DFT code, with a search for lower electronic states, 2 runs (2 to 5 atoms): 9 to 33 s each on 8 vCPUs (AMD EPYC, Intel Xeon).", "HSE06-D3(BJ) single point of a molecule in the DFT code, with a search for lower electronic states, 2 runs (2 to 5 atoms): 9 to 40 s each on 8 vCPUs (AMD EPYC, Intel Xeon).", "ωB97M-V single point of a molecule in the DFT code, with a search for lower electronic states, 2 runs (2 to 5 atoms): 24 to 38 s each on 8 vCPUs (AMD EPYC).", "rev-vdW-DF2 single point, with a search for lower electronic states, 2 runs (95 to 100 atoms): 39 to 83 s each on 16 vCPUs (AMD EPYC, Intel Xeon).", "optB88-vdW single point, with a search for lower electronic states, 2 runs (95 to 100 atoms): 31 to 43 s each on 16 vCPUs (AMD EPYC, Intel Xeon).", "HSE06-D3(BJ) single point, with a search for lower electronic states, 2 runs (95 to 100 atoms): 602 to 733 s each on 16 vCPUs (Intel Xeon).", "ωB97M-V single point, with a search for lower electronic states, 2 runs (95 to 100 atoms): 671 to 1,075 s each on 16 vCPUs (Intel Xeon).", "rev-vdW-DF2 single points on 3 structures in the DFT code, with a search for lower electronic states, 2 runs (100 atoms): 91 to 331 s each on 16 vCPUs (AMD EPYC, Intel Xeon).", "optB88-vdW single points on 3 structures in the DFT code, with a search for lower electronic states, 2 runs (100 atoms): 83 to 200 s each on 16 vCPUs (AMD EPYC, Intel Xeon).", "HSE06-D3(BJ) single points on 3 structures in the DFT code, with a search for lower electronic states, 2 runs (100 atoms): 502 to 1,106 s each on 16 vCPUs (AMD EPYC, Intel Xeon).", "ωB97M-V single points on 3 structures in the DFT code, with a search for lower electronic states, 2 runs (100 atoms): 1,748 to 2,032 s each on 16 vCPUs (AMD EPYC, Intel Xeon).", "rev-vdW-DF2 single points on 4 structures in the DFT code, with a search for lower electronic states (100 atoms): 118 s on 16 vCPUs (AMD EPYC).", "optB88-vdW single points on 4 structures in the DFT code, with a search for lower electronic states (100 atoms): 189 s on 16 vCPUs (Intel Xeon).", "HSE06-D3(BJ) single points on 4 structures in the DFT code, with a search for lower electronic states (100 atoms): 537 s on 16 vCPUs (AMD EPYC).", "ωB97M-V single points on 4 structures in the DFT code, with a search for lower electronic states (100 atoms): 5,372 s on 16 vCPUs (Intel Xeon).", "r²SCAN+rVV10 force constants by finite differences in the DFT code, 8 runs (95 to 100 atoms): 117 to 728 s each on 16 vCPUs (AMD EPYC, Intel Xeon).", "r²SCAN+rVV10 force constants by finite differences in the DFT code (5 atoms): 137 s on 8 vCPUs (Intel Xeon)."]}